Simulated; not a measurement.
{"formula": "Mg3HgS4", "space_group": "P-43m", "property": "Bader charges", "method": {"name": "r²SCAN, with Bader's analysis of the density", "program": "our DFT code", "known_error": "In our tests on over 100 crystals, our DFT code's and VASP's mean charges of an element differed by 0.01 e in the median, and by about 0.3 e at most, in perchlorates, where our DFT code's match a calculation with all the electrons."}, "notes": ["A Bader charge is not an oxidation state: in a salt it's usually smaller, and in an alloy it also counts how the atoms share the space.", "Our own script averages the atoms' charges, and gives any maximum of the density on a bond between two like atoms of a non-metal or metalloid to those atoms.", "The values leave out spin–orbit coupling.", "The remaining notes are on the crystal's structure and ground state.", "The gap in r²SCAN is typically 20 to 30% too narrow, by our tests."], "structure": {"cell": {"a": 5.724}, "sites": [["Mg", "3c", 0, 0.5, 0.5], ["Hg", "1a", 0, 0, 0], ["S", "4e", 0.2587, 0.2587, 0.2587]], "relaxed_in": "r²SCAN", "starting_structure": "a calculated one, made by putting other elements into a structure from the Materials Project or the Crystallography Open Database and relaxing it with the learned potential PET-OMat"}, "values": {"mean_charges_e": {"Mg": 1.68, "Hg": 0.58, "S": -1.4}, "mean_basin_volumes_Å3": {"Mg": 6.4, "Hg": 25.3, "S": 35.8}}, "ground_state": {"method": "r²SCAN", "program": "our DFT code", "energy_above_hull_meV_per_atom": 34, "magnetic_order": "none"}, "run_times": {"this_property": ["Our DFT code, r²SCAN single point with Bader charges (8 atoms, 256 k-points): 5 s on 4 vCPUs (AMD EPYC)."]}}